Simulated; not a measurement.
{"formula": "LaCrRuO6", "space_group": "P-1", "property": "Bader charges", "method": {"name": "r²SCAN+U (U = 1 eV on Cr), with Bader's analysis of the density", "program": "our DFT code", "known_error": "In our tests on over 100 crystals, our DFT code's and VASP's mean charges of an element differed by 0.01 e in the median, and by about 0.3 e at most, in perchlorates, where our DFT code's match a calculation with all the electrons."}, "notes": ["A Bader charge is not an oxidation state: in a salt it's usually smaller, and in an alloy it also counts how the atoms share the space.", "Our own script averages the atoms' charges, and gives any maximum of the density on a bond between two like atoms of a non-metal or metalloid to those atoms.", "The remaining notes are on the crystal's structure and ground state.", "r²SCAN+U can choose the wrong magnetic order, or give one to a crystal that really has none.", "With a U, an order of the d orbitals can distort a crystal far more than it really does."], "caution": "The crystal's structure or ground state is in some doubt; see the notes after the results.", "values": {"mean_charges_e": {"La": 2.3, "Cr": 2.08, "Ru": 2.13, "O": -1.09}, "mean_basin_volumes_Å3": {"La": 19.1, "Cr": 6.8, "Ru": 9.8, "O": 13.5}}, "structure": {"cell": {"a": 5.066, "b": 5.084, "c": 10.365, "alpha": 90.19, "beta": 90.73, "gamma": 119.14}, "sites": [["La", "1a", 0, 0, 0], ["La", "1b", 0, 0, 0.5], ["Cr", "2i", 0.3308, 0.6723, 0.2507], ["Ru", "2i", 0.3314, 0.6711, 0.7502], ["O", "2i", 0.0062, 0.3729, 0.3544], ["O", "2i", 0.0085, 0.6226, 0.147], ["O", "2i", 0.3673, 0.3684, 0.65], ["O", "2i", 0.3704, 0.3721, 0.1491], ["O", "2i", 0.3726, 0.0033, 0.8556], ["O", "2i", 0.3779, 0.9903, 0.3533]], "relaxed_in": "r²SCAN+U (U = 1 eV on Cr)", "starting_structure": "a calculated one from the Open Quantum Materials Database"}, "ground_state": {"method": "r²SCAN+U", "program": "our DFT code", "energy_above_hull_meV_per_atom": 31, "magnetic_order": "antiferromagnetic", "kind_of_order_is_decided_in_this_method": false}, "notes_on_the_results": {"notes": ["The remaining notes are on the crystal's structure and ground state.", "The crystal's structure is within 0.1 Å of space group C2/c.", "The crystal's relaxation began in space group P-31c with 18 atoms in the primitive cell, and didn't keep that symmetry.", "The magnetic order is undecided, since the states that were compared may fill their orbitals differently.", "The crystal has moments on Ru, which has no U, and in our tests on such compounds the gap in r²SCAN+U was typically a third of HSE06's.", "The ground state leaves out spin–orbit coupling, which is strong on Ru, and can change or remove the moments, and with them the order and any gap."]}, "run_times": {"this_property": ["Our DFT code, r²SCAN+U single point with Bader charges (36 atoms, 96 k-points, spin-polarised): 1.9 min on 16 vCPUs (AMD EPYC)."]}}